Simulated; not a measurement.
{"formula": "La2Fe5B4", "space_group": "Fmmm", "property": "orbital make-up of the electronic states", "method": {"name": "r²SCAN, with Löwdin's projections of the states", "program": "our DFT code", "known_error": "In our tests on 61 crystals, our DFT code and VASP agreed within 0.05 eV on a centre and 1 point on a share nine times in ten, but another choice of orbitals often changes a share by 10 to 60% of itself, and typically moves a centre by 0.1 eV, or by 0.3 for an early metal's d and 0.7 for a metal's p."}, "notes": ["Our DFT code projects the states on free atoms' orbitals, made orthogonal by Löwdin's method, and our own script averages over energy, so counts and shares are approximate.", "A shell's centre is the mean energy of the middle 80% of its filled states, over all its element's atoms, and its marks are the means around their 10% and 90% points. Its count includes its share of the bonds, so a formally empty shell has one too.", "Energies are from the Fermi level, and states are counted down to −12 eV, or −17 for La 5d and B 2p. A shell may have gaps between its marks, so its centre is a mean and needn't be a level. Weight in a distant band can pull a mark far out, and the centre too.", "Densities of states are of both spins, and are converged to about 5%, except beside narrow peaks and in dips. Those at the Fermi level are averaged over about 0.1 eV, so beside a steep edge they take in its tail.", "The rest of the states lies in shells that aren't named, such as most elements' outer s, or in no orbital, as between the atoms. Most metals' empty p shells aren't projected on, so their neighbours' counts and shares take in part of that weight.", "The d shell of La is wide enough to take in part of the neighbours' states, so its weight in the filled states and at the Fermi level can be too high.", "The f shell of La is empty in the free atom, so its count is mixed in from other states, and its weight in the filled states and at the Fermi level depends much on the projection.", "The remaining notes are on the crystal's structure and ground state.", "r²SCAN puts the magnetic metals Cr, Fe and Co too low in energy beside many of their compounds, so one that has been made can seem unstable, most of all where that element is among its competing phases.", "r²SCAN can give a metal moments that are too large, or that the real one lacks, and can choose the wrong order."], "caution": "The crystal's structure or ground state is in some doubt; see the notes after the results.", "structure": {"cell": {"a": 5.248, "b": 9.832, "c": 10.959}, "sites": [["La", "8i", 0, 0, 0.3498], ["Fe", "4a", 0, 0, 0], ["Fe", "8e", 0.25, 0.25, 0], ["Fe", "8f", 0.25, 0.25, 0.25], ["B", "16m", 0, 0.1664, 0.1319]], "relaxed_in": "r²SCAN", "starting_structure": "a calculated one from the Alexandria database"}, "values": {"filled_shells": {"La 5d": {"electrons_per_atom": 2.2, "centre_eV": -2.96, "lower_mark_eV": -7.7, "upper_mark_eV": -0.5}, "La 4f": {"electrons_per_atom": 0.2, "centre_eV": -1.94, "lower_mark_eV": -5.0, "upper_mark_eV": -0.4}, "Fe 3d": {"electrons_per_atom": 6.7, "centre_eV": -2.41, "lower_mark_eV": -4.6, "upper_mark_eV": -0.6}, "B 2p": {"electrons_per_atom": 2.6, "centre_eV": -3.12, "lower_mark_eV": -5.7, "upper_mark_eV": -1.1}}, "states_at_the_fermi_level_per_eV_per_atom": 0.3, "mean_states_per_eV_per_atom_in_ranges_from_the_fermi_level": {"−1.5 to 0 eV": 0.85, "−0.3 to 0 eV": 0.4, "0 to 0.3 eV": 0.35, "0 to 1.5 eV": 0.63}, "shares_at_the_fermi_level_percent": {"Fe 3d": 61, "La 5d": 19, "B 2p": 11, "La 4f": 2, "the rest": 7}, "states_at_the_fermi_level_per_eV_per_atom_of_its_element": {"La 5d": 0.32, "La 4f": 0.04, "Fe 3d": 0.4, "B 2p": 0.091}}, "ground_state": {"method": "r²SCAN", "program": "our DFT code", "energy_above_hull_meV_per_atom": 104, "magnetic_order": "ferrimagnetic"}, "notes_on_the_results": {"notes": ["Within 1.5 eV of the Fermi level the density of states, per eV and atom and averaged over about 0.1 eV, is highest (1.19) at −0.85 eV. Within 1.5 eV of the Fermi level it is lowest (0.30) at the Fermi level.", "The remaining notes are on the crystal's structure and ground state.", "Another structure of this formula, one built by analogy with a form of La₂Ni₅B₄, in space group C2/m, lies 6 meV per atom below the crystal."]}, "run_times": {"this_property": ["Our DFT code, r²SCAN single point with density of states (11 atoms, 8×8×8 k-mesh, 16×16×16 k-mesh for the density of states, spin-polarised): 79 s on 16 vCPUs (AMD EPYC)."]}}